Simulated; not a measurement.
{"formula": "KCd2P3O10", "space_group": "P2_1/m", "property": "electric field gradients and quadrupole couplings", "method": {"name": "r²SCAN", "program": "dft", "known_error": "In our tests on 74 crystals, 83 quadrupole couplings of various elements lay typically 10% from the measured ones, and within 25% four times in five, though small ones can be far off."}, "notes": ["The gradients are for atoms at rest. Vzz is the tensor's principal value of largest size. A coupling is the size of eQVzz/h, for the isotope's tabulated quadrupole moment Q (Stone, IAEA, INDC(NDS)-0833, 2021). A site's number counts its element's sites in the structure's order.", "The remaining notes are on the crystal's structure and ground state.", "The gap in r²SCAN is typically 20 to 30% too narrow, by our tests."], "caution": "Some of these results are doubtful; see the notes after them.", "structure": {"cell": {"a": 5.366, "b": 12.057, "c": 6.762, "beta": 106.84}, "sites": [["K", "2e", 0.2476, 0.25, 0.0184], ["Cd", "4f", 0.3461, 0.5967, 0.31], ["P", "2e", 0.0717, 0.25, 0.4949], ["P", "4f", 0.2065, 0.565, 0.7832], ["O", "2e", 0.3535, 0.25, 0.6209], ["O", "2e", 0.8718, 0.25, 0.6112], ["O", "4f", 0.0348, 0.1458, 0.3471], ["O", "4f", 0.0744, 0.0429, 0.7997], ["O", "4f", 0.3278, 0.6257, 0.9828], ["O", "4f", 0.3964, 0.5572, 0.6519]], "relaxed_in": "r²SCAN", "starting_structure": "a calculated one from the Open Quantum Materials Database"}, "values": {"sites": {"K": {"Vzz_1e21_V_per_m2": 1.29, "asymmetry": 0.15, "Vzz_axis": "at 83° to its shortest bond (to O)", "isotope": "39K", "quadrupole_coupling_size_MHz": 1.88, "highest_NQR_line_MHz": 0.945}, "Cd": {"Vzz_1e21_V_per_m2": 4.75, "asymmetry": 0.99}, "P1": {"Vzz_1e21_V_per_m2": -5.52, "asymmetry": 0.69}, "P2": {"Vzz_1e21_V_per_m2": 7.92, "asymmetry": 0.29}, "O1": {"Vzz_1e21_V_per_m2": 8.63, "asymmetry": 0.44, "isotope": "17O", "quadrupole_coupling_size_MHz": 5.34, "highest_NQR_line_MHz": 1.55}, "O2": {"Vzz_1e21_V_per_m2": 8.94, "asymmetry": 0.33, "isotope": "17O", "quadrupole_coupling_size_MHz": 5.53, "highest_NQR_line_MHz": 1.63}, "O3": {"Vzz_1e21_V_per_m2": 13.5, "asymmetry": 0.34, "isotope": "17O", "quadrupole_coupling_size_MHz": 8.36, "highest_NQR_line_MHz": 2.45}, "O4": {"Vzz_1e21_V_per_m2": 8.72, "asymmetry": 0.45, "isotope": "17O", "quadrupole_coupling_size_MHz": 5.4, "highest_NQR_line_MHz": 1.56}, "O5": {"Vzz_1e21_V_per_m2": 9.19, "asymmetry": 0.13, "isotope": "17O", "quadrupole_coupling_size_MHz": 5.69, "highest_NQR_line_MHz": 1.7}, "O6": {"Vzz_1e21_V_per_m2": 8.83, "asymmetry": 0.65, "isotope": "17O", "quadrupole_coupling_size_MHz": 5.46, "highest_NQR_line_MHz": 1.53}}}, "ground_state": {"method": "r²SCAN", "program": "dft", "energy_above_hull_meV_per_atom": 0, "magnetic_order": "none"}, "notes_on_the_results": {"notes": ["Where the asymmetry is near 1, Vzz's sign and axis say little."]}, "run_times": {"this_property": ["r²SCAN single point with electric field gradients (32 atoms, 105 k-points): 21 s on 16 vCPUs (Intel Xeon)."]}}